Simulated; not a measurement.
{"formula": "Rb3Tl3As2", "space_group": "Cmcm", "property": "optical response and colour of a metal", "method": {"name": "r²SCAN+rVV10", "program": "dft", "known_error": "In our tests on 21 metals, its reflectance near 633 nm missed the measured one by 4 percentage points in the median, but by 19 to 28 in copper, TiN and AuAl₂, and in an earlier test by 38 in VN."}, "notes": ["The spectrum is that of independent particles, without local fields or spin–orbit coupling. The free electrons' damping isn't calculated, but taken as 0.1 eV. The transitions between bands are smeared by 0.1 eV, and their lifetimes, which would smooth peaks and dips, are left out.", "A reflectance is a flat surface's at normal incidence, and the colour is that of its mirror reflection in daylight. They and ε are means over polarisations. The film is free-standing and has that mean ε, and the sunlight is AM1.5G. The sphere is far smaller than the wavelength, and a value for a range is a mean over photon energy."], "caution": "Some of these results are doubtful; see the notes after them.", "values": {"unscreened_plasma_energy_of_free_electrons_eV": null, "polarisation_of_plasmon_and_onset": "none, as they are those of the mean ε", "lowest_plasmon_eV": null, "interband_onset_eV": null, "reflectance_percent": {"450 nm": 40, "550 nm": 34, "633 nm": 35, "650 nm": 35}, "permittivity_at_633_nm": {"ε1": 7.8, "ε2": 9.4}, "interband_ε2": {"0.5 eV": 8.3, "0.75 eV": 11, "1 eV": 6.9, "1.25 eV": 6.0, "1.5 eV": 6.6, "2 eV": 8.9, "3 eV": 11, "5 eV": 4.2}, "colour_CIELAB": {"L*": 65, "a*": 1, "b*": -6, "C*": 7}, "sunlight_absorbed_by_an_opaque_piece_percent": 64, "daylight_through_a_10_nm_film_percent": 41, "width_of_hyperbolic_range_eV": 0.0, "absorption_of_a_small_sphere_in_water_um2_per_um3": {"400 to 700 nm": 12, "700 to 1350 nm": 4.5}, "mean_interband_ε2_from_800_to_2500_nm": 7.7}, "structure": {"cell": {"a": 4.829, "b": 13.243, "c": 17.05}, "sites": [["Rb", "4c", 0, 0.1411, 0.25], ["Rb", "8f", 0, 0.443, 0.1023], ["Tl", "4c", 0, 0.8583, 0.25], ["Tl", "8f", 0, 0.1495, 0.0349], ["As", "8f", 0, 0.2689, 0.6155]], "relaxed_in": "r²SCAN+rVV10", "starting_structure": "a guess, made by putting other elements into another crystal's structure, and relaxing or resizing it with learned potentials"}, "ground_state": {"method": "r²SCAN+rVV10", "program": "dft", "energy_above_hull_meV_per_atom": 0, "magnetic_order": "none"}, "notes_on_the_results": {"notes": ["In this method it is a semimetal, whose few free carriers depend on how the Fermi level is smeared. Their plasma energy comes out about 1.0 eV (1.0 along a, 0.6 along b and 1.3 along c), which is too rough to count as a value, and the plasmon gets none either.", "Up to 8 eV, the mean ε₂ of the transitions between bands has local peaks of 12 at 0.7 eV, 10 at 1.8 eV, 13 at 2.7 eV and 13 at 3.4 eV. It is already over 1 at 0.3 eV, the lowest energy that is looked at, so no onset is given.", "At 633 nm, by axis, ε is 8.1 + 7.3i along a, 7.0 + 6.0i along b and 8.2 + 15i along c. Depending on the polarisation, it reflects 32% along a, 29% along b and 43% along c, a contrast of 15 points by the unrounded values.", "The absorption of a small sphere of it in water has no strong, clear peak between 0.5 and 5 eV, but rises to 115 μm² per μm³ by 5 eV. The sphere's plasmon needs ε₁ near −3.5 and a small ε₂.", "From 3.39 eV to 4.23 eV, ε₁ is negative for one polarisation and positive for another, and that is the widest of several such stretches. But to count as hyperbolic it has to be larger in size than ε₂ in both, and no such range is 0.05 eV wide. Within that stretch it comes nearest at 3.80 eV, where ε is −0.03 + 8.7i along a, 3.6 + 8.0i along b and −6.6 + 11i along c.", "The remaining notes are on the crystal's structure and ground state.", "Spin–orbit coupling takes the ground state's density of states at the Fermi level from 0.25 to 0.31 per eV per atom."]}, "run_times": {"this_property": ["r²SCAN+rVV10 single point with independent-particle optics (16 atoms, 180 k-points, 242 bands, k·p interpolation between the k-points): 2.8 min on 16 vCPUs (Intel Xeon)."]}}